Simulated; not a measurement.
{"formula": "ZrGa6Al", "space_group": "Cmmm", "property": "Bader charges", "method": {"name": "r²SCAN, with Bader's analysis of the density", "program": "our DFT code", "known_error": "In our tests on over 100 crystals, our DFT code's and VASP's mean charges of an element differed by 0.01 e in the median, and by about 0.3 e at most, in perchlorates, where our DFT code's match a calculation with all the electrons."}, "notes": ["Sites are numbered by element in the order of the structure's list, and are given only where an element's atoms differ by 0.05 e or more.", "A Bader charge is not an oxidation state: in a salt it's usually smaller, and in an alloy it also counts how the atoms share the space.", "Our own script averages the atoms' charges, and gives any maximum of the density on a bond between two like atoms of a non-metal or metalloid to those atoms.", "Electrons between the atoms, as in an electride, count as an atom's unless the density has a maximum there."], "structure": {"cell": {"a": 5.941, "b": 9.49, "c": 4.991}, "sites": [["Zr", "2a", 0, 0, 0], ["Ga", "4e", 0.25, 0.25, 0], ["Ga", "4h", 0.29, 0, 0.5], ["Ga", "4j", 0, 0.2062, 0.5], ["Al", "2b", 0.5, 0, 0]], "relaxed_in": "r²SCAN", "starting_structure": "a calculated one from the Alexandria database"}, "values": {"mean_charges_e": {"Zr": 1.24, "Ga": -0.32, "Al": 0.66}, "charges_of_unlike_sites_e": {"Ga1": -0.41, "Ga2": -0.4, "Ga3": -0.15}, "mean_basin_volumes_Å3": {"Zr": 15.4, "Ga": 18.6, "Al": 13.7}}, "ground_state": {"method": "r²SCAN", "program": "our DFT code", "energy_above_hull_meV_per_atom": 146, "magnetic_order": "none"}, "run_times": {"this_property": ["Our DFT code, r²SCAN single point with Bader charges (8 atoms, 600 k-points): 13 s on 4 vCPUs (AMD EPYC)."]}}